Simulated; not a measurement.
{"formula": "Ir5In2Sn5", "space_group": "I4mm", "property": "Bader charges", "method": {"name": "r²SCAN, with Bader's analysis of the density", "program": "our DFT code", "known_error": "In our tests on over 100 crystals, our DFT code's and VASP's mean charges of an element differed by 0.01 e in the median, and by about 0.3 e at most, in perchlorates, where our DFT code's match a calculation with all the electrons."}, "notes": ["Sites are numbered by element in the order of the structure's list, and are given only where an element's atoms differ by 0.05 e or more.", "A Bader charge is not an oxidation state: in a salt it's usually smaller, and in an alloy it also counts how the atoms share the space.", "Our own script averages the atoms' charges, and gives any maximum of the density on a bond between two like atoms of a non-metal or metalloid to those atoms.", "Electrons between the atoms, as in an electride, count as an atom's unless the density has a maximum there.", "The values leave out spin–orbit coupling."], "values": {"mean_charges_e": {"Ir": -1.04, "In": 0.74, "Sn": 0.74}, "charges_of_unlike_sites_e": {"Ir1": -0.97, "Ir2": -1.06}, "mean_basin_volumes_Å3": {"Ir": 21.5, "In": 17.9, "Sn": 19.2}}, "structure": {"cell": {"a": 8.595, "c": 6.467}, "sites": [["Ir", "2a", 0, 0, 0], ["Ir", "8d", 0.2375, 0, 0.3194], ["In", "4b", 0, 0.5, 0.0798], ["Sn", "2a", 0, 0, 0.6017], ["Sn", "8c", 0.2167, 0.2167, 0.991]], "relaxed_in": "r²SCAN", "starting_structure": "a calculated one, made by putting other elements into a structure from the Materials Project or the Crystallography Open Database and relaxing it with the learned potential PET-OMat"}, "ground_state": {"method": "r²SCAN", "program": "our DFT code", "energy_above_hull_meV_per_atom": 29, "magnetic_order": "none"}, "run_times": {"this_property": ["Our DFT code, r²SCAN single point with Bader charges (12 atoms, 360 k-points): 52 s on 4 vCPUs (AMD EPYC)."]}}